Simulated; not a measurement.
{"subject": "Segregation of Al in place of Co to the coincidence interface of Si-terminated CoSi2(111) with N-terminated WC-type TaN(0001)", "series": ["Guests in place of Co at the coincidence interface of Si-terminated CoSi2(111) with N-terminated WC-type TaN(0001), in which the guest changes", "Al in place of Co at the interfaces of CoSi2 (fluorite), in which the other material or the faces that meet changes"], "method": "Plane-wave PAW r²SCAN, at a cutoff of 510 eV, with no spin–orbit coupling, zero-point energy or entropy. The periodic cell has 189 sites and one guest for every 0.86 nm² of the interface, 9.9 Å from its images. Its size is fixed, and its second interface, whose atoms are held, is 15.2 Å away across the CoSi2. The learned potential PET-MAD proposed forms at the interface from 51 starts. r²SCAN relaxed 7 of those forms, mostly the likeliest to be lowest. The perfect crystal, in a cell of 96 sites, was searched likewise. Throughout, the perfect crystal included, the guest replaces one Co atom. It may prefer another sort of site, which isn't compared here. A guest beside a vacancy wasn't tried, and a large one may lie lower there. Nor was it tried on the sites of the TaN or inside that, where it may lie lower. Relaxations ran to 0.015 eV/Å, looser than the program's default, on 4 k-points with a Gaussian smearing of 0.25 eV. Each energy is a single point on 28 k-points, at a smearing of 0.15 eV, with a search for lower electronic states, extrapolated to no smearing. In those the program solves a few k-points and interpolates to the rest, which isn't its default, and the search's trials take a coarser mesh. The other cells' meshes are about as dense. The other methods are such single points on r²SCAN's lowest structures, scaled to their own volume of CoSi2: PBEsol (480 eV, lengths × 0.9993) and RPBE (480 eV, lengths × 1.0144). Neighbours are an element's atoms up to 1.25 times as far as its nearest. A segregation energy is a form's energy less that of the guest's lowest form in the perfect crystal, so a negative one means that the interface binds it. Whether the guest would dissolve or precipitate isn't tested.", "known_errors": "In our tests on 6 cases at interfaces, twice the area moved the lowest segregation energy by 0.04 eV on average (8% of the mean size, and at most 0.11 eV), and the change in the work of separation by 0.07 eV on average (8% of the mean size, and at most 0.18 eV). Harder searches on other potentials found a form over 0.05 eV lower, in the bulk or at the interface, in none of 20 random cases, and on the faces in 4 of 20. None of those tests had a compound wire or SiO2. ", "lab_check": "Too few measurements could be compared to pass or fail our segregation energies at interfaces. Against the only one, a loosely measured enthalpy at Al's interface with Al₂O₃, r²SCAN bound the guest too weakly, by 57% of the measured size.", "clean_interface": {"method": "r²SCAN", "surface_cells_of_wire_and_partner": [7, 12], "angle_between_their_shortest_lattice_vectors_deg": 10.9, "wire_strain_percent": 0, "partner_principal_strains_percent": [-2.2, -2.2], "wire_thickness_A": 15.2, "partner_thickness_A": 9.9, "wire_atoms_in_a_full_layer": 21, "wire_atoms_added_at_the_interface": 0, "wires_outer_layers": [{"atoms": 21, "spacing_from_the_partners_first_layer_A": 2.14}], "pairs_across_the_interface": {"Co-N": {"shortest_A": 2.03, "within_2.36_A": {"pairs_per_nm2": 7.0, "mean_A": 2.12}}, "Co-Ta": {"shortest_A": 3.08, "within_3.55_A": {"pairs_per_nm2": 3.5, "mean_A": 3.29}}, "Si-N": {"shortest_A": 1.7, "within_2.18_A": {"pairs_per_nm2": 14.0, "mean_A": 1.8}}, "Si-Ta": {"shortest_A": 2.53, "within_3.37_A": {"pairs_per_nm2": 12.8, "mean_A": 3.0}}}, "a_layer_of_the_wire": "It has 3 planes, over which its values are means. The outermost plane is 1.38 Å from the partner's first layer.", "work_of_parting_one_layer_within_the_wire_J_m2": 3.07, "found_by": "learned potentials' searches over translations and the number of the wire's formula units, with the lowest forms relaxed in r²SCAN. The orientation and termination were chosen, and the interface was kept sharp."}, "in_the_perfect_crystal": [{"form": "in place of Co", "r²SCAN": {"site_without_the_guest": {"neighbours": "8 Si at a mean 2.30 Å", "Voronoi_volume_A3": 10.6}, "guest_to_neighbours_A": {"Si": [2.48, 2.48, 2.48, 2.48, 2.48, 2.48, 2.48, 2.48]}, "guest_Voronoi_volume_A3": 13.2, "largest_move_of_the_host_A": 0.18, "guest_Bader_charge_e": 1.88, "guest_Hirshfeld_moment_muB": 0.0}, "PBEsol": {"guest_Hirshfeld_moment_muB": 0.0}, "RPBE": {"guest_Hirshfeld_moment_muB": 0.0}}], "at_the_interface": [{"form": "in place of Co, 1.0 Å from the plane", "such_places_per_nm2": 1.17, "r²SCAN": {"site_without_the_guest": {"neighbours": "2 N at a mean 2.17 Å and 6 Si at a mean 2.40 Å", "Voronoi_volume_A3": 10.7}, "guest_off_that_site_A": 0.46, "guest_to_neighbours_A": {"N": [1.9, 1.93], "Si": [2.54, 2.63, 2.63, 2.69, 2.82, 2.9, 3.17]}, "guest_Voronoi_volume_A3": 12.0, "largest_move_of_the_host_A": 0.59, "guest_Bader_charge_e": 2.15, "guest_Hirshfeld_moment_muB": 0.0, "segregation_energy_eV": -2.28}, "PBEsol": {"guest_Hirshfeld_moment_muB": 0.0}, "RPBE": {"guest_Hirshfeld_moment_muB": 0.0}}, {"form": "in place of Co, 0.7 Å from the plane", "such_places_per_nm2": 1.17, "r²SCAN": {"site_without_the_guest": {"neighbours": "1 N at a mean 2.19 Å and 7 Si at a mean 2.32 Å", "Voronoi_volume_A3": 10.8}, "guest_off_that_site_A": 1.15, "guest_to_neighbours_A": {"N": [1.91, 1.99], "Si": [2.54, 2.54, 2.62, 2.79, 2.94]}, "guest_Voronoi_volume_A3": 12.8, "largest_move_of_the_host_A": 1.33, "guest_Bader_charge_e": 2.21, "guest_Hirshfeld_moment_muB": 0.0, "segregation_energy_eV": -2.0}}, {"form": "off its site, 0.4 Å from the plane, with one Co site left empty 1.6 Å away", "such_places_per_nm2": 1.17, "r²SCAN": {"site_without_the_guest": {"neighbours": "7 Si at a mean 2.28 Å and 4 Co at a mean 3.48 Å", "Voronoi_volume_A3": 11.5}, "guest_off_that_site_A": 1.6, "guest_to_neighbours_A": {"N": [1.88, 1.93, 2.1], "Si": [2.46, 2.56, 2.58, 2.66, 2.84, 2.94]}, "guest_Voronoi_volume_A3": 11.1, "largest_move_of_the_host_A": 1.19, "guest_Bader_charge_e": 2.2, "guest_Hirshfeld_moment_muB": 0.0, "segregation_energy_eV": -1.99}}, {"form": "in place of Co, 1.1 Å from the plane", "such_places_per_nm2": 1.17, "r²SCAN": {"site_without_the_guest": {"neighbours": "2 N at a mean 2.29 Å and 7 Si at a mean 2.40 Å", "Voronoi_volume_A3": 10.8}, "guest_off_that_site_A": 0.51, "guest_to_neighbours_A": {"N": [1.93, 1.96], "Si": [2.53, 2.56, 2.56, 2.6, 2.66, 2.75, 3.14]}, "guest_Voronoi_volume_A3": 11.7, "largest_move_of_the_host_A": 0.39, "guest_Bader_charge_e": 2.15, "guest_Hirshfeld_moment_muB": 0.0, "segregation_energy_eV": -1.83}}, {"form": "in place of Co, 1.4 Å from the plane", "such_places_per_nm2": 1.17, "r²SCAN": {"site_without_the_guest": {"neighbours": "1 N at a mean 2.04 Å and 7 Si at a mean 2.34 Å", "Voronoi_volume_A3": 10.6}, "guest_to_neighbours_A": {"N": [1.9], "Si": [2.43, 2.45, 2.5, 2.51, 2.52, 2.69, 2.73]}, "guest_Voronoi_volume_A3": 12.7, "largest_move_of_the_host_A": 0.28, "guest_Bader_charge_e": 2.08, "guest_Hirshfeld_moment_muB": 0.0, "segregation_energy_eV": -0.76}}, {"form": "in place of Co, 1.3 Å from the plane (the tightest site)", "such_places_per_nm2": 1.17, "r²SCAN": {"site_without_the_guest": {"neighbours": "1 N at a mean 2.03 Å and 7 Si at a mean 2.30 Å", "Voronoi_volume_A3": 10.2}, "guest_off_that_site_A": 0.35, "guest_to_neighbours_A": {"N": [1.89], "Si": [2.45, 2.48, 2.52, 2.57, 2.57, 2.64, 2.68]}, "guest_Voronoi_volume_A3": 12.8, "largest_move_of_the_host_A": 0.6, "guest_Bader_charge_e": 2.08, "guest_Hirshfeld_moment_muB": 0.0, "segregation_energy_eV": -0.75}}, {"form": "off its site, 2.9 Å from the plane, with one Co site (the roomiest) left empty 2.4 Å away", "such_places_per_nm2": 1.17, "r²SCAN": {"site_without_the_guest": {"neighbours": "7 Si at a mean 2.28 Å", "Voronoi_volume_A3": 11.6}, "guest_off_that_site_A": 2.38, "guest_to_neighbours_A": {"Si": [2.42, 2.48, 2.49, 2.5, 2.55, 2.56, 2.58, 2.59], "Co": [2.42, 2.53, 2.61, 2.65, 2.67]}, "guest_Voronoi_volume_A3": 11.8, "largest_move_of_the_host_A": 1.05, "guest_Bader_charge_e": 2.32, "guest_Hirshfeld_moment_muB": 0.0, "segregation_energy_eV": -0.4}}], "lowest_form": {"segregation_energy_eV": {"r²SCAN": -2.28, "PBEsol": -2.29, "RPBE": -2.13}, "agreement": "The methods agree on the sign. In r²SCAN, PBEsol and RPBE the interface binds the guest. They span 0.16 eV, or 7% of the largest."}, "cohesion": {"method": "The cell is parted between its two materials by 13 Å of vacuum, with a dipole correction, and relaxed. The change in the work of separation is the guest's energy on the faces less that in its lowest form at the interface (Rice and Wang's measure), so a positive one strengthens it and a negative one embrittles it. This is ideal brittle parting, with no plasticity, and it matters only as far as the guest gathers there. r²SCAN relaxed 3 of the potential's forms on the faces. The two materials stay joined at the cell's second interface.", "lab_check": "This sort missed its lab check, of the sign of a guest's effect on adhesion. With the guest in the lowest form that counted on either face, r²SCAN (in some cases r²SCAN+rVV10) had the right sign in 12 of 13 cases where it lowers a measured adhesion, and in 6 of 11 where it raises one (3 of 11 before we found values on oxides' faces unsound, and stopped counting them). With the guest kept on the wire's face those were 9 of 13 and 9 of 11. Most of the measurements are loose, and a bare face can be far more reactive than a real one.", "doubts": ["Some of these results are doubtful; see the notes after them."], "with_the_guest_on_the_face_of_the_wire": {"form": "in place of Co, in the outermost plane of the face of CoSi2", "r²SCAN": {"site_without_the_guest": {"neighbours": "7 Si at a mean 2.29 Å"}, "guest_off_that_site_A": 0.72, "guest_to_neighbours_A": {"Si": [2.44, 2.44, 2.44, 2.66, 2.66, 2.66, 2.95]}, "largest_move_of_the_host_A": 0.32, "guest_Bader_charge_e": 1.67, "guest_Hirshfeld_moment_muB": 0.0, "change_in_work_function_eV": -0.29, "segregation_energy_eV": -1.8}, "PBEsol": {"guest_Hirshfeld_moment_muB": 0.0}, "RPBE": {"guest_Hirshfeld_moment_muB": 0.0}, "change_in_work_of_separation_eV_per_guest": {"r²SCAN": 0.47, "PBEsol": 0.52, "RPBE": 0.56}, "at_this_coverage": {"r²SCAN": {"J_m2": 0.09, "percent_of_the_clean_work": 2.8}}, "agreement": "The methods agree on the sign. In r²SCAN, PBEsol and RPBE it raises the work of this parting, which isn't the easiest. They span 0.09 eV, or 16% of the largest."}, "with_the_guest_on_the_face_of_the_other_material": {"form": "1.1 Å beyond the outermost plane of the face of TaN, with one Co site left empty on the other face", "r²SCAN": {"site_without_the_guest": {"neighbours": "7 Si at a mean 2.29 Å"}, "guest_to_neighbours_A": {"N": [1.84, 1.84, 1.84]}, "largest_move_of_the_host_A": 0.17, "guest_Bader_charge_e": 2.12, "guest_Hirshfeld_moment_muB": 0.21, "change_in_work_function_eV": -1.1, "segregation_energy_eV": -3.26}, "PBEsol": {"guest_Hirshfeld_moment_muB": 0.0}, "RPBE": {"guest_Hirshfeld_moment_muB": 0.0}, "change_in_work_of_separation_eV_per_guest": {"r²SCAN": -0.98, "PBEsol": -0.83, "RPBE": -0.44}, "at_this_coverage": {"r²SCAN": {"J_m2": -0.18, "percent_of_the_clean_work": -5.8}}, "agreement": "The methods agree on the sign. In r²SCAN, PBEsol and RPBE it lowers the work of separation of the interface. They span 0.54 eV, or 55% of the largest."}, "notes_on_the_results": {"doubts": ["The clean CoSi2 parts more easily within itself, so this isn't where the joint would break, and its own atoms may also gain by staying on the other face.", "So its faces are metastable, and the value of a guest that disturbs them is unsure by up to about 1.6 eV."]}}, "structure": {"about": "The lowest form at the interface, relaxed in r²SCAN, in Å, from the guest outwards. The interface is normal to z.", "cell": [[9.396, 3.255, 0.0], [-7.517, 6.51, 0.0], [-0.775, 0.227, 25.058]], "atoms": "Al 0.00 0.00 0.00; N 0.96 0.88 1.38; N -0.92 -1.16 1.24; Si 1.84 -1.71 -0.37; Si 1.76 1.08 -1.62; Si -2.05 0.68 -1.50; N -1.70 1.53 1.37; Si -0.91 2.52 0.19; Si -0.30 -2.29 -1.61; Ta 0.71 -0.70 2.65; Si -2.35 -1.65 0.34; N 1.95 -1.78 1.33; Si -0.19 0.00 -3.17; Ta -2.10 -0.07 2.66; Ta -0.18 2.02 2.72; Co 1.57 3.20 -0.55; Co 3.52 -0.22 -0.93; N 0.07 3.54 1.22; N -3.59 -0.68 1.22; Co -2.18 2.91 -1.48; Ta 2.56 1.46 2.61; Ta -1.13 -2.84 2.62; Co -3.94 -0.35 -0.75; N 3.83 0.49 1.15; Si 3.59 1.88 0.04; N 0.11 -3.94 1.33; Co 1.67 -3.59 -1.54; Co -2.25 -3.54 -0.83; Si -0.09 -4.33 -0.33; N 2.89 3.01 1.20; Co 1.67 1.09 -3.86; N 1.04 0.94 4.12; N -2.65 -3.25 1.19; N -0.86 -1.20 4.10; Co -2.06 1.13 -3.75; Co -0.21 -2.13 -3.88; Ta 3.55 -1.18 2.55; Si -0.22 4.17 -1.77; Si -4.10 2.01 -0.40; Ta 1.68 -3.41 2.58; Si 3.54 -2.31 -1.97; N -1.78 1.53 4.12; Ta -3.01 2.63 2.60; Si 1.69 3.24 -3.11; Si 3.57 -0.04 -3.23; N 1.99 -1.76 4.07; Si -3.93 -0.09 -3.10; Si -2.08 -3.32 -3.17; N -4.51 2.07 1.28; Si 1.77 -3.16 -3.63; Ta 1.67 4.17 2.56; Si 1.66 -1.02 -4.80; Si -0.15 2.15 -4.75; Si -2.07 -1.06 -4.71; Ta -3.98 -2.29 2.57; Si -2.04 3.38 -3.58; N 4.86 -2.20 1.28; Si 5.23 -1.64 -0.34; N 0.12 3.69 4.08; N -3.67 -0.65 4.06; Ta -4.90 0.42 2.54; Ta 0.72 -0.67 5.52; N 3.85 0.42 4.05; N 0.11 -3.94 4.06; Si 5.39 0.86 -1.73; Ta -2.10 -0.11 5.53; Ta -0.21 2.05 5.55; Co -0.09 4.34 -4.04; N -2.71 -3.36 4.05; Co 3.61 -2.10 -4.23; Co -3.93 -2.19 -3.97; Si -5.85 0.69 -1.54; Ta 2.61 1.51 5.51; Si 3.59 2.18 -4.69; Ta -1.15 -2.84 5.51; Si -0.15 -4.33 -4.78; N -4.59 2.05 4.05; Si -3.91 2.11 -4.79; Si 1.73 1.07 -6.24; Si -2.02 1.06 -6.20; Si -0.15 -2.17 -6.25; Ta 3.54 -1.20 5.48; Ta 1.66 -3.38 5.51; N 4.81 -2.27 4.04; Ta -3.04 2.60 5.52; Co -5.80 1.10 -3.79; N 1.05 0.97 6.95; N -0.85 -1.21 6.95; Ta 6.41 -1.70 2.56; Ta -3.97 -2.28 5.47; Co -0.16 2.13 -7.01; Co 1.74 -1.11 -7.06; N -1.78 1.53 6.97; Co -2.01 -1.09 -7.01; Ta -4.91 0.43 5.50; N 1.97 -1.76 6.93; Si 5.55 -1.04 -4.85; N -6.48 -0.13 4.06; Si -0.11 4.34 -6.33; Si -3.89 -2.18 -6.29; Si 3.66 -2.19 -6.45; Si -0.13 -0.02 -7.81; N 0.10 3.67 6.94; N -3.65 -0.63 6.93; N 3.86 0.43 6.91; N 0.08 -3.92 6.96; Co 3.61 2.15 -6.96; N -2.72 -3.37 6.89; Co -0.10 -4.33 -7.05; Co -3.88 2.12 -7.06; Ta 0.72 -0.66 8.36; Si -5.77 1.06 -6.21; Si 1.73 3.23 -7.75; Ta 6.37 -1.74 5.48; Si 3.63 -0.01 -7.79; N -4.60 2.07 6.96; Ta -0.20 2.03 8.44; Ta -2.05 -0.08 8.44; Si -3.89 -0.05 -7.77; N 4.79 -2.27 6.92; Si 1.77 -3.28 -7.88; Si -1.99 3.23 -7.86; Si -1.98 -3.25 -7.85; Ta 2.63 1.47 8.45; Ta -1.19 -2.83 8.43; Co 5.55 -1.09 -7.12; Ta 3.50 -1.18 8.39; Ta 1.62 -3.37 8.45; Ta -3.03 2.65 8.46; Ta -3.96 -2.25 8.33; N -6.47 -0.13 6.96; Ta -7.72 0.96 5.51; Si -0.14 2.12 -9.31; Si 1.77 -1.15 -9.34; Si -1.95 -1.12 -9.32; Ta -4.91 0.44 8.43; N -0.78 -1.20 9.77; N 1.06 0.89 9.81; Co -0.07 -0.05 -10.10; N -1.79 1.58 9.84; N 1.96 -1.70 9.79; Si 3.65 2.08 -9.26; Si -0.13 -4.33 -9.33; Si -3.82 2.15 -9.34; N -3.61 -0.66 9.66; N -0.02 3.67 9.80; N 0.02 -3.97 9.70; N 4.00 0.43 9.76; N -2.81 -3.40 9.61; Ta 6.37 -1.77 8.34; Co 1.74 3.20 -10.02; Co 3.64 -0.06 -10.09; Co -3.83 -0.07 -10.07; Co -1.96 3.24 -10.18; Co -1.97 -3.26 -10.20; Co 1.80 -3.31 -10.26; Si 0.88 -0.74 10.87; N -4.62 2.08 9.70; Si 5.56 -1.11 -9.39; N 4.77 -2.16 9.71; Si 1.79 1.07 -10.87; Si -1.94 1.06 -10.85; Si -0.11 -2.16 -10.97; Si -0.75 2.46 11.02; Ta -7.75 0.93 8.44; N -6.46 -0.14 9.69; Si -2.98 -0.84 11.24; Si 3.72 -2.20 -10.97; Si 5.21 -0.67 10.59; Co -0.94 -1.75 11.71; Co 1.10 1.31 11.80; Si -5.77 0.96 -10.50; Si -0.59 -4.06 11.31; Si 2.92 2.74 11.36; Co 2.91 -1.86 11.66; Si 5.51 1.03 -10.91; Co -2.62 1.28 11.94; Si 0.01 0.07 -12.33; Si -4.60 2.34 11.39; Co 4.53 1.17 11.84; Si 3.59 -0.08 -12.29; Si 1.86 3.22 -12.29; Si -3.78 -0.04 -12.31; Si 1.81 -2.98 -12.49; Si -1.89 3.31 -12.47; Si -1.98 -3.24 -12.48; Si 7.45 -2.18 -10.93; Co 6.87 -1.94 11.85; Co -6.40 1.50 12.46"}, "run_times": ["relaxations with the learned potential PET-MAD, which propose the guest's sites, 3 runs (96 to 189 atoms): 104 to 714 s each on 16 vCPUs (AMD EPYC).", "r²SCAN relaxation, 16 runs (96 to 189 atoms): 70 to 1,956 s each on 8 vCPUs (AMD EPYC, Intel Xeon).", "r²SCAN single point, with a search for lower electronic states, in the DFT code, 2 runs (96 atoms): 477 to 515 s each on 8 vCPUs (AMD EPYC).", "PBEsol stresses of the perfect crystal, for its lattice, in the DFT code (3 atoms): 6 s on 16 vCPUs (AMD EPYC).", "PBEsol single point, with a search for lower electronic states, in the DFT code, 2 runs (96 atoms): 220 to 275 s each on 8 vCPUs (AMD EPYC, Intel Xeon).", "RPBE stresses of the perfect crystal, for its lattice, in the DFT code (3 atoms): 6 s on 16 vCPUs (AMD EPYC).", "RPBE single point, with a search for lower electronic states, in the DFT code, 2 runs (96 atoms): 225 to 517 s each on 8 vCPUs (AMD EPYC, Intel Xeon).", "r²SCAN single point, with a search for lower electronic states, in the DFT code (189 atoms): 3,521 s on 16 vCPUs (Intel Xeon).", "r²SCAN single point, with a search for lower electronic states, in the DFT code, 9 runs (189 atoms): 70 to 278 s each on one H100.", "PBEsol single point, with a search for lower electronic states, in the DFT code, 3 runs (189 atoms): 32 to 53 s each on one H100.", "PBEsol single point, with a search for lower electronic states, in the DFT code, 2 runs (189 atoms): 30 to 63 s each on one H200.", "RPBE single point, with a search for lower electronic states, in the DFT code, 3 runs (189 atoms): 30 to 105 s each on one H100.", "RPBE single point, with a search for lower electronic states, in the DFT code, 2 runs (189 atoms): 41 to 115 s each on one H200.", "r²SCAN relaxation (189 atoms): 17 s on one H200.", "r²SCAN relaxation, 4 runs (189 atoms): 16 to 32 s each on one H100.", "r²SCAN single point, with a search for lower electronic states, in the DFT code (189 atoms): 285 s on one H200."]}